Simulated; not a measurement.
{"fragment": "SiClI3", "formula": "SiClI3", "face": "CoSi(100)", "about": "Part of a network of reactions for the thermal atomic layer deposition of CoSi on itself. The slab was cut from the crystal at rev-vdW-DF2's lattice (a = 4.419 Å), and is 7.5 Å thick, with its lowest 50% of atoms held and Co and Si outermost. In rev-vdW-DF2 it had the lowest surface energy, by only 1 to 3%, of 29 endings of 6 low-index faces that aren't polar, each in its smallest cell, at chemical potentials midway between those of the film's equilibria with its two neighbouring solids. In rev-vdW-DF2's tests of this slab with Cl, CO and an adatom, a finer k-mesh than the energies' moved an energy of adsorption by up to 0.008 eV (0.5%), a wider cell (where the site was the same) by 0.005 eV (0.3%), and more held layers by 0.01 eV (0.7%), where the percentages are of those energies' mean size. The clean slab has no moment in rev-vdW-DF2, but r²SCAN+rVV10 has a magnetic state that is 20 meV an atom lower, which isn't used.", "method": "Plane-wave PAW DFT. rev-vdW-DF2 made the structures and vibrations, from starts that learned potentials proposed, and r²SCAN+rVV10, optB88-vdW and RPBE are single points on those structures. optB88-vdW is close kin to rev-vdW-DF2, so their agreement shows little, and RPBE has no dispersion, so it binds large fragments too weakly. A star marks what is adsorbed. Each fragment is alone in its cell on a clean face, where a film that grows is crowded and rough. Energies are electronic, with no zero-point energy unless they say so. The slab is Co48Si48, with its lowest 48 atoms held, in a cell of 1.17 nm² by 25 Å, with a dipole correction. Its k-mesh is 2×2 shifted for structures and 3×3 for energies, which are extrapolated from a Gaussian smearing of 0.2 eV. Each energy had a search for lower electronic states. rev-vdW-DF2's also tested for a magnet, and the other methods have spin only where it found one. Free molecules and solids were relaxed in rev-vdW-DF2 too, in cells and meshes of their own, and each method has one cutoff for them and the slab. Atoms count as bonded within 1.22 times the sum of their covalent radii plus 0.1 Å, and hollows of different stacking aren't told apart. Wavenumbers are with the slab held still, so by the reduced mass the stretch of a bond to one of its atoms is too low, by up to about half where that atom is much the lighter.", "search": "The learned potential PET-MAD relaxed 112 starts, which were made by bringing the free molecule down onto the face, and as that could put its centre on the slab, 72 more that were docked. It then tried 96 changes to the lowest. Another learned potential relaxed 144 more starts. DFT relaxed 3 of the proposed structures.", "known_errors": ["Against 9 binding energies of H, O and small molecules on Ru, Rh and Ir, derived from measurements, the mean absolute error was 0.33 eV (29% of the mean size) in rev-vdW-DF2, 0.49 (43%) in r²SCAN+rVV10, 0.33 (29%) in optB88-vdW and 0.29 (25%) in RPBE. In rev-vdW-DF2, all of them were too strong. RPBE's error is mostly that of NH₃ and two alkanes, which it binds too weakly or not at all. In rev-vdW-DF2, 7 differences between them of over 0.2 eV (0.61 on average) were 25% off, and 100% had the right sign. So rev-vdW-DF2 missed our pass mark (0.2 eV and 25%, with differences under 50% off and 85% right in sign). Trends between faces are barely tested. No measured case had a halogen, a precursor or a large ligand, or was on Mo or a compound.", "A random 75 early fragments were searched again, about three times as hard and from another seed. In rev-vdW-DF2 that found a state over 0.1 eV lower (3% of a mean formation energy) in 6 of them, by at most 0.8 eV. The larger ones among them had had about 50 to 65 starts on PET-MAD, where later ones have 112."], "first_starts_that_became_something_else_on_PET-MAD": {"SiClI2* + I*": 3}, "adsorption_energy_eV": {"reaction": "SiClI3(g) → SiClI3*", "rev-vdW-DF2": -2.91, "r²SCAN+rVV10": -3.05, "optB88-vdW": -2.93, "RPBE": -1.25, "range": "1.80 eV, 71% of their mean size (0.14 eV without RPBE)", "signs": "agree"}, "formation_energy_eV": {"reaction": "HCl(g) + SiH4(g) + 3 HI(g) → SiClI3* + 4 H2(g)", "rev-vdW-DF2": -5.67, "r²SCAN+rVV10": -5.91, "optB88-vdW": -5.76, "RPBE": -3.65, "range": "2.26 eV, 43% of their mean size (0.24 eV without RPBE)", "signs": "agree"}, "desorption": {"about": "Whole, by detailed balance with an ideal gas, assuming that every collision sticks with no barrier, on 15 sites a nm². It may react sooner. The adsorbate's atoms vibrate harmonically on a rigid slab, with imaginary modes and those under 50 cm⁻¹ raised to that, which understates the entropy of what is loosely bound.", "°C": [200, 300, 400], "rev-vdW-DF2_zero_point_change_on_adsorbing_eV": -0.01, "free_energy_of_adsorption_at_10_Pa_eV": {"rev-vdW-DF2": [-1.56, -1.29, -1.02], "r²SCAN+rVV10": [-1.7, -1.43, -1.16], "optB88-vdW": [-1.57, -1.3, -1.04], "RPBE": [0.11, 0.38, 0.64]}, "log10_rate_constant_per_s": {"rev-vdW-DF2": [-13.0, -7.8, -4.1], "r²SCAN+rVV10": [-14.5, -9.0, -5.2], "optB88-vdW": [-13.2, -7.9, -4.3], "RPBE": [4.7, 6.9, 8.3], "range": [19.2, 15.9, 13.5], "range_without_RPBE": [1.5, 1.2, 1.1]}}, "in_rev-vdW-DF2": {"bonded": "Si to 1 Si; I to 1 Co (×3)", "bonds_to_the_slab_Å": {"Si2–Si(s)": [2.54], "I3–Co(s)": [2.58], "I4–Co(s)": [2.54], "I5–Co(s)": [2.52]}, "own_bonds_Å": {"Cl1–Si2": 2.1, "Si2–I3": 2.69, "Si2–I4": 2.77, "Si2–I5": 2.95}, "bader_charge_e": -0.43, "bader_charges_e": {"Cl1": -0.72, "Si2": 1.08, "I3": -0.24, "I4": -0.27, "I5": -0.28}, "work_function_eV": {"clean": 4.79, "with_it": 5.12}, "d_band_centre_of_the_bonded_atoms_when_clean_eV": -1.05, "largest_move_of_a_slab_atom_Å": 0.14, "wavenumbers_cm-1": "29 36 44 47 68 73 85 102 105 114 134 143 175 271 477", "poses_and_their_eV_above_it_on_the_structures_mesh": [["Si to 1 Si; I to 1 Co (×3)", 0.0], ["Si to 1 Si; I to 1 Co (×3)", 0.19], ["Cl to 1 Co; Si to 1 Si; I to 1 Co (×2)", 0.32]], "structure_Å": "Cl1 0.00 0.00 4.39; Si2 -0.04 -0.71 2.41; I3 -0.06 -3.39 2.56; I4 -2.80 -0.48 2.47; I5 2.91 -0.85 2.53; Si(s) 0.62 0.14 0.11; Co(s) -0.31 -3.96 0.06; Co(s) -3.40 -0.88 0.03; Co(s) 2.82 -0.92 0.01"}, "run_times": ["a search for a fragment's poses with the learned potential PET-MAD (101 atoms): 773 s on 16 vCPUs (AMD EPYC).", "relaxations with a learned potential, and not DFT (101 atoms): 14 s on one shared H100.", "rev-vdW-DF2 relaxation of a slab, 4 runs (96 to 101 atoms): 26 to 339 s each on 16 vCPUs (AMD EPYC, Intel Xeon).", "rev-vdW-DF2 single point on a slab, with a search for lower electronic states, 3 runs (96 to 101 atoms): 18 to 1,741 s each on 16 vCPUs (AMD EPYC, Intel Xeon).", "r²SCAN+rVV10 single point on a slab, with a search for lower electronic states, 2 runs (96 to 101 atoms): 173 to 470 s each on 16 vCPUs (AMD EPYC, Intel Xeon).", "optB88-vdW single point on a slab, with a search for lower electronic states, 2 runs (96 to 101 atoms): 42 to 197 s each on 16 vCPUs (AMD EPYC, Intel Xeon).", "RPBE single point on a slab, with a search for lower electronic states, 2 runs (96 to 101 atoms): 36 to 293 s each on 16 vCPUs (AMD EPYC, Intel Xeon).", "rev-vdW-DF2 force constants of an adsorbate by finite differences in the DFT code (101 atoms): 1,315 s on 16 vCPUs (Intel Xeon)."]}